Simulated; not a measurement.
{"title": "SbH₃(g) → SbH₂* + H*, at the two atoms of one dimer (bare Ge and bare Ge) on Ge(001)-2×1", "sort": "dissociative adsorption", "process": "epitaxy on Ge from the vapour, or its doping, pretreatment or contamination", "equation": "SbH₃(g) → SbH₂* + H*", "surface": "Ge(001)-2×1: rows of dimers, eight to a cell. It is clean. The site is the two atoms of one dimer (Ge and Ge), which are bare. In the equation, * marks a group on the surface.", "molecules": ["stibine"], "series": [{"series": "dissociative adsorption, as the reaction changes (crystal: Ge; face: (001)-2×1; cover of the other sites: none; at the two atoms of one dimer (bare Ge and bare Ge))", "what_changes": "the reaction", "here": "SbH₃(g) → SbH₂* + H*"}, {"series": "dissociative adsorption, as the crystal changes (reaction: SbH₃(g) → SbH₂* + H*; face: (001)-2×1; cover of the other sites: none; site: the two atoms of one dimer)", "what_changes": "the crystal", "here": "Ge, at the two atoms of one dimer (bare Ge and bare Ge)"}, {"series": "dissociative adsorption, as the face changes (reaction: SbH₃(g) → SbH₂* + H*; crystal: Ge; cover of the other sites: none)", "what_changes": "the face", "here": "(001)-2×1, at the two atoms of one dimer (bare Ge and bare Ge)"}, {"series": "dissociative adsorption, as the cover of the other sites changes (reaction: SbH₃(g) → SbH₂* + H*; crystal: Ge; face: (001)-2×1; at the two atoms of one dimer (bare Ge and bare Ge))", "what_changes": "the cover of the other sites", "here": "none"}, {"series": "dissociative adsorption, as the site changes (reaction: SbH₃(g) → SbH₂* + H*; crystal: Ge; face: (001)-2×1; cover of the other sites: none)", "what_changes": "the site", "here": "at the two atoms of one dimer (bare Ge and bare Ge)"}, {"series": "dissociative adsorption, as the site's atoms change (reaction: SbH₃(g) → SbH₂* + H*; crystal: Ge; face: (001)-2×1; cover of the other sites: none; site: the two atoms of one dimer)", "what_changes": "the site's atoms", "here": "at the two atoms of one dimer (bare Ge and bare Ge)"}], "method": {"slab": "The slab has 7 atomic layers, and was built at the bulk's r²SCAN+rVV10 lattice constants. Its lowest two layers are held, as is the underside's ending of H. The top's reconstruction and cover were chosen, and weren't tested against others. For this record DFT relaxed all but the 64 held atoms of the slab's 144 (Ge₁₁₂H₃₂), in a periodic cell of 16.00 by 16.00 Å at 90° (2.56 nm²) that is 25 Å high.", "dft": "Plane-wave PAW DFT in our DFT code, with a cutoff of 510 eV (around which the plane waves fade out), the single k-point (0.25, 0.25), Gaussian smearing of 0.02 eV and a dipole correction. Each gas is one molecule in a box, at the same cutoff. Structures were converged on r²SCAN+rVV10's own forces, to 0.03 eV/Å unless a doubt says otherwise, by our optimiser, in which a learned potential only chooses the next point. Each energy is then a single point with a search for lower electronic states, magnetic ones included. The values in HSE06-D3(BJ), rev-vdW-DF2 and RPBE are such single points on r²SCAN+rVV10's structures, and not those methods' own minima or saddles. RPBE has no dispersion term, so can put a state that dispersion binds, as it does a large adsorbed molecule, far too high. The values on a finer k-mesh are single points on the same structures. VASP 6.6.1 repeated r²SCAN+rVV10's single points, with its own PAW datasets and a cutoff of 600 eV.", "search": "Paths were searched with the potential PET-MAD (PET-MAD-S 1.6, learned from r²SCAN without spin), with D3(BJ) added. From 2 choices of reacting atoms it relaxed 217 poses with the bonds half made, tried to climb from 30 of them to saddles, and drove the bonds from 20 other starts, and found 27 paths, repeats included. Some of those tries were on this slab with its other bare atoms of group IV capped by H, since the potential can let them catch the fragments. A saddle from there was only a first guess on the bare slab. 3 of the lowest paths were then tried in DFT. The record gives one that runs downhill from the gas if there is one, and otherwise the lowest, preferring those without side reactions. Each saddle has a negative curvature in DFT, and was followed down on both sides. A lower path, or another reaction altogether, may exist. Any barrier between the gas and the path's start wasn't searched for in DFT.", "zero_point_terms": "They are harmonic, from the vibrations of 10 atoms at and around the reacting bonds, with all the others held. Each is for r²SCAN+rVV10's own states, and needn't suit a method whose value is between others.", "warnings": "The optimiser's points go through the program's interface for dynamics, which can warn of a trajectory's energy whenever the search jumps to an unrelated structure. A real change of electronic state at a given structure shows against its single point, and is then listed as a doubt."}, "known_errors": ["This sort of step missed our check against measurements. Against 3 measured activation energies of hydrides' and HCl's sticking on Si(001) and Ge(001), with zero-point terms added and the lowest of our mechanisms for each, r²SCAN+rVV10 was off by 0.33 eV on average (98% of their mean size), and too low in each. On the same structures the error was 0.26 eV (77%) in HSE06-D3(BJ), 0.21 eV (62%) in rev-vdW-DF2, 0.19 eV (57%) in RPBE. An apparent activation energy of sticking is only a rough measure of the saddle's energy from the gas.", "In 94 random steps of this kind, a second search with two to four times the tries found a path more than 0.1 eV lower, or one with no barrier, in 6, where barriers averaged 1.0 eV. Six slower ones hadn't ended, and neither search can find a mechanism that wasn't among its routes.", "On our structures, mostly of non-metals, VASP's single points repeated 133 of r²SCAN+rVV10's barriers to 0.008 eV on average (1% of their mean size), and 159 reaction energies to 0.012 eV (1%). A finer k-mesh moved such values by under 0.01 eV on average (under 1%), and by 0.17 eV at most.", "Energies are electronic ones, extrapolated to no smearing, with no zero-point, thermal or entropy terms and no spin–orbit coupling. They hold for this slab and coverage, and the slab's size wasn't varied for this case."], "doubts": ["Some of these results are doubtful; see the notes after them."], "reacting_bonds": {"site_and_mechanism": "SbH₂ goes to a surface Ge atom and H to the other", "bonds_to_form": ["Sb145–Ge11", "H146–Ge12"], "bonds_to_break": ["Sb145–H146"]}, "outcome": "One saddle was found on the path.", "values": [{"quantity": "barrier", "definition": "The energy of the saddle less that of the path's start.", "eV": {"r²SCAN+rVV10": 0.61, "HSE06-D3(BJ)": 0.69, "rev-vdW-DF2": 0.62, "RPBE": 0.61, "r²SCAN+rVV10 on a finer k-mesh": 0.61, "r²SCAN+rVV10 in VASP": 0.61}, "agreement": "The slab's 3 methods with dispersion span 0.08 eV, or 13% of r²SCAN+rVV10's value.", "zero_point_term_to_add_eV": {"r²SCAN+rVV10": -0.07}}, {"quantity": "saddle's energy from the gas", "definition": "The energy of the saddle less that of the reactants apart. It's negative where the saddle lies below the gas's level.", "eV": {"r²SCAN+rVV10": -0.22, "HSE06-D3(BJ)": -0.33, "rev-vdW-DF2": -0.01, "RPBE": 0.42, "r²SCAN+rVV10 on a finer k-mesh": -0.22, "r²SCAN+rVV10 in VASP": -0.23}, "agreement": "The slab's 3 methods with dispersion agree on the sign, and span 0.32 eV, or 145% of r²SCAN+rVV10's value. RPBE, without dispersion, has the opposite sign to r²SCAN+rVV10.", "zero_point_term_to_add_eV": {"r²SCAN+rVV10": -0.02}}, {"quantity": "reverse barrier", "definition": "The energy of the saddle less that of the path's end.", "eV": {"r²SCAN+rVV10": 1.76, "HSE06-D3(BJ)": 1.77, "rev-vdW-DF2": 1.58, "RPBE": 1.58, "r²SCAN+rVV10 on a finer k-mesh": 1.76, "r²SCAN+rVV10 in VASP": 1.76}, "agreement": "The slab's 3 methods with dispersion span 0.19 eV, or 11% of r²SCAN+rVV10's value.", "zero_point_term_to_add_eV": {"r²SCAN+rVV10": -0.08}}, {"quantity": "adsorption energy", "definition": "The energy of the path's start less that of the reactants apart. It's negative where the gas binds. In that state Ge11–Sb145 formed already, though none of the step's bonds has parted. Only places near the reacting sites were searched.", "eV": {"r²SCAN+rVV10": -0.82, "HSE06-D3(BJ)": -1.01, "rev-vdW-DF2": -0.63, "RPBE": -0.19, "r²SCAN+rVV10 on a finer k-mesh": -0.83, "r²SCAN+rVV10 in VASP": -0.83}, "agreement": "The slab's 3 methods with dispersion agree on the sign, and span 0.38 eV, or 46% of r²SCAN+rVV10's value. RPBE, without dispersion, has the same sign as r²SCAN+rVV10.", "zero_point_term_to_add_eV": {"r²SCAN+rVV10": 0.05}}, {"quantity": "reaction energy", "definition": "The energy of the path's end less that of the reactants apart. It's negative where the step releases energy. The product is the minimum in which this path ends, and may not be the lowest.", "eV": {"r²SCAN+rVV10": -1.97, "HSE06-D3(BJ)": -2.09, "rev-vdW-DF2": -1.59, "RPBE": -1.16, "r²SCAN+rVV10 on a finer k-mesh": -1.98, "r²SCAN+rVV10 in VASP": -1.98}, "agreement": "The slab's 3 methods with dispersion agree on the sign, and span 0.50 eV, or 25% of r²SCAN+rVV10's value. RPBE, without dispersion, has the same sign as r²SCAN+rVV10.", "zero_point_term_to_add_eV": {"r²SCAN+rVV10": 0.06}}], "rate_constants": {"about": "log₁₀ of rates in s⁻¹ over one saddle at one site, by harmonic transition-state theory. Each takes its method's energies, and r²SCAN+rVV10's quantum vibrations of the atoms that the zero-point terms cover, with those under 50 cm⁻¹ raised to that. The spread is that of the methods with dispersion. It isn't the whole error, since tunnelling, other paths, anharmonic motion and the other atoms' entropy are left out. None is given where a barrier is too low for the theory, or from a molecule that the method binds by under 3kT. They haven't been checked against measurements, and aren't rates of growth or etching.", "tables": [{"of": "From the gas over the saddle. It's for a free site and an ideal gas at 1 Torr, and holds while adsorbed molecules mostly desorb again. None is given where they would mostly fill the site.", "rates": [{"celsius": 300, "log10_per_second": {"r²SCAN+rVV10": 3.8, "HSE06-D3(BJ)": null, "rev-vdW-DF2": 2.0, "RPBE": -1.8}}, {"celsius": 400, "log10_per_second": {"r²SCAN+rVV10": 3.6, "HSE06-D3(BJ)": 4.4, "rev-vdW-DF2": 2.1, "RPBE": -1.1}, "spread_in_decades": 2.3}, {"celsius": 500, "log10_per_second": {"r²SCAN+rVV10": 3.5, "HSE06-D3(BJ)": 4.2, "rev-vdW-DF2": 2.1, "RPBE": -0.7}, "spread_in_decades": 2.1}]}, {"of": "From the path's start over the saddle. The molecule can desorb instead, so this doesn't rank gases by how readily they react.", "rates": [{"celsius": 300, "log10_per_second": {"r²SCAN+rVV10": 7.3, "HSE06-D3(BJ)": 6.6, "rev-vdW-DF2": 7.2, "RPBE": null}, "spread_in_decades": 0.7}, {"celsius": 400, "log10_per_second": {"r²SCAN+rVV10": 8.0, "HSE06-D3(BJ)": 7.5, "rev-vdW-DF2": 8.0, "RPBE": null}, "spread_in_decades": 0.5}, {"celsius": 500, "log10_per_second": {"r²SCAN+rVV10": 8.6, "HSE06-D3(BJ)": 8.1, "rev-vdW-DF2": 8.5, "RPBE": null}, "spread_in_decades": 0.5}]}, {"of": "Backwards from the path's end over the saddle.", "rates": [{"celsius": 300, "log10_per_second": {"r²SCAN+rVV10": -1.7, "HSE06-D3(BJ)": -1.8, "rev-vdW-DF2": -0.2, "RPBE": -0.1}, "spread_in_decades": 1.6}, {"celsius": 400, "log10_per_second": {"r²SCAN+rVV10": 0.5, "HSE06-D3(BJ)": 0.4, "rev-vdW-DF2": 1.8, "RPBE": 1.9}, "spread_in_decades": 1.4}, {"celsius": 500, "log10_per_second": {"r²SCAN+rVV10": 2.2, "HSE06-D3(BJ)": 2.1, "rev-vdW-DF2": 3.3, "RPBE": 3.3}, "spread_in_decades": 1.2}]}]}, "states": {"about": "All of these are r²SCAN+rVV10's, unless a key names another method. An atom's number is its place in the cell, and a bonded neighbour is any atom within about 1.3 times the sum of the covalent radii, which at a saddle can be a mere contact. Energies count from the surface before the step, with any arriving gas far away. An imaginary wavenumber is from DFT's curvature along a direction that the optimiser's model gave, so its size is a lower limit. Stiff vibrations are the harmonic ones above 1300 cm⁻¹, of the atoms around the reacting bonds alone. Bader's charges are left out where their basins were doubtful, and on a slab with covalent bonds between like atoms, where their signs can mislead. Löwdin's are on another scale, and are too positive by the electrons that their orbitals miss, as their mean shows. A slab's gap and edges are those of the whole thin slab at its k-points, surface states and underside included, so they aren't the material's own. Those points omit Γ, so they can overstate even the slab's gap, and serve only to compare states. Where a molecule has no bound empty level, its LUMO is a state of its box. The dipole is the whole cell's, and is positive where its positive end is on top.", "in_order": [{"state": "the surface before the step", "is": "a minimum", "bonded_neighbours_Å": {"Ge11": "Ge27 2.44, Ge23 2.44, Ge12 2.53", "Ge12": "Ge24 2.53, Ge28 2.53, Ge11 2.53"}, "loewdin_charges_e": {"Ge11": 0.2, "Ge12": -0.09, "mean of all atoms": 0.03}, "gap_eV": {"r²SCAN+rVV10": 0.72, "HSE06-D3(BJ)": 1.07}, "band_edges_from_the_vacuum_eV": {"r²SCAN+rVV10": {"highest_filled": -5.14, "lowest_empty": -4.41}, "HSE06-D3(BJ)": {"highest_filled": -5.23, "lowest_empty": -4.15}}, "dipole_e_Å": -0.1}, {"state": "the arriving gas", "is": "a molecule of SbH₃", "lengths_Å": {"Sb145–H146": 1.71}, "stiff_vibrations_per_cm": [1952, 1958, 1958], "bonded_neighbours_Å": {"Sb145": "H148 1.71, H147 1.71, H146 1.71", "H146": "Sb145 1.71"}, "loewdin_charges_e": {"Sb145": 0.31, "H146": -0.06, "mean of all atoms": 0.04}, "homo_lumo_gap_eV": {"r²SCAN+rVV10": 6.06, "HSE06-D3(BJ)": 6.45}}, {"state": "the path's start", "is": "a minimum", "energy_eV": -0.82, "lengths_Å": {"Sb145–Ge11": 2.72, "H146–Ge12": 4.46, "Sb145–H146": 1.69}, "stiff_vibrations_per_cm": [1980, 1999, 2006], "bonded_neighbours_Å": {"Ge11": "Ge23 2.47, Ge27 2.48, Ge12 2.59, Sb145 2.72", "Ge12": "Ge28 2.54, Ge24 2.54, Ge11 2.59", "Sb145": "H148 1.69, H146 1.69, H147 1.69, Ge11 2.72", "H146": "Sb145 1.69"}, "loewdin_charges_e": {"Ge11": 0.0, "Ge12": -0.12, "Sb145": 0.68, "H146": -0.02, "mean of all atoms": 0.03}, "gap_eV": {"r²SCAN+rVV10": 0.74, "HSE06-D3(BJ)": 1.09}, "dipole_e_Å": 0.34}, {"state": "the saddle", "is": "a saddle", "energy_eV": -0.22, "lengths_Å": {"Sb145–Ge11": 2.66, "H146–Ge12": 2.09, "Sb145–H146": 1.86}, "angles_deg": {"H146–Sb145–Ge11": 81, "Sb145–H146–Ge12": 117}, "imaginary_wavenumber_per_cm": 751, "stiff_vibrations_per_cm": [1892, 1996], "bonded_neighbours_Å": {"Ge11": "Ge23 2.45, Ge27 2.46, Ge12 2.56, Sb145 2.66", "Ge12": "Ge24 2.50, Ge28 2.50, Ge11 2.56", "Sb145": "H148 1.69, H147 1.71, H146 1.86, Ge11 2.66", "H146": "Sb145 1.86"}, "loewdin_charges_e": {"Ge11": -0.03, "Ge12": -0.1, "Sb145": 0.53, "H146": 0.0, "mean of all atoms": 0.03}, "gap_eV": {"r²SCAN+rVV10": 0.71, "HSE06-D3(BJ)": 1.05}, "dipole_e_Å": 0.26}, {"state": "the path's end", "is": "a minimum", "energy_eV": -1.97, "lengths_Å": {"Sb145–Ge11": 2.65, "H146–Ge12": 1.54, "Sb145–H146": 4.16}, "stiff_vibrations_per_cm": [1877, 1909, 2046], "bonded_neighbours_Å": {"Ge11": "Ge23 2.46, Ge27 2.46, Ge12 2.50, Sb145 2.65", "Ge12": "H146 1.54, Ge28 2.46, Ge24 2.46, Ge11 2.50", "Sb145": "H148 1.72, H147 1.72, Ge11 2.65", "H146": "Ge12 1.54"}, "loewdin_charges_e": {"Ge11": -0.02, "Ge12": 0.11, "Sb145": 0.26, "H146": -0.02, "mean of all atoms": 0.03}, "gap_eV": {"r²SCAN+rVV10": 0.74, "HSE06-D3(BJ)": 1.09}, "dipole_e_Å": -0.04}]}, "structures": {"about": "Positions in Å of the reacting groups and the atoms that hold them, with the vacuum along +z. The slab is periodic in its plane, so two bonded atoms may be printed a cell apart. The minima and saddles are r²SCAN+rVV10's.", "the path's start": "Ge11 8.89 8.00 15.07; Ge12 11.38 8.00 15.78; Ge23 8.11 5.87 14.06; Ge24 11.89 6.14 14.13; Ge27 8.10 10.13 14.09; Ge28 11.89 9.86 14.13; Sb145 7.57 7.88 17.44; H146 8.21 7.08 18.79; H147 6.03 7.16 17.40; H148 7.14 9.33 18.20", "the saddle": "Ge11 8.76 7.99 15.09; Ge12 11.28 8.00 15.60; Ge23 8.10 5.85 14.08; Ge24 11.90 6.09 14.10; Ge27 8.09 10.15 14.12; Ge28 11.91 9.91 14.12; Sb145 8.69 7.76 17.74; H146 10.52 7.61 17.50; H147 7.63 6.86 18.74; H148 8.55 9.27 18.49", "the path's end": "Ge11 8.65 8.00 15.30; Ge12 11.15 8.00 15.33; Ge23 8.12 5.91 14.10; Ge24 11.90 6.02 14.07; Ge27 8.11 10.09 14.11; Ge28 11.90 9.97 14.07; Sb145 7.71 7.88 17.77; H146 11.74 8.00 16.75; H147 6.12 7.75 17.12; H148 7.57 9.59 17.82"}, "notes_on_the_results": {"doubts": ["One of the potential's lowest adsorbed complexes reacted as DFT relaxed it, by this step or another, so there may be a way with no barrier, or a deeper well before the saddle."]}, "run_times": ["relaxations with the learned potential PET-MAD and D3(BJ) (144 atoms): 27 s on 8 vCPUs (AMD EPYC).", "r²SCAN+rVV10 relaxation in our DFT code, with the learned potential PET-MAD choosing the steps, 5 runs (144 to 148 atoms): 69 to 527 s each on 16 vCPUs (AMD EPYC, Intel Xeon).", "r²SCAN+rVV10 single point in our DFT code, with a search for lower electronic states, 8 runs (144 to 148 atoms): 153 to 561 s each on 16 vCPUs (AMD EPYC, Intel Xeon).", "search for the step's paths with the learned potential PET-MAD and D3(BJ), 2 runs (148 to 162 atoms): 1,838 to 2,286 s each on 16 vCPUs (AMD EPYC).", "r²SCAN+rVV10 relaxation of a molecule in our DFT code, with the learned potential PET-MAD choosing the steps (4 atoms): 17 s on 8 vCPUs (AMD EPYC).", "r²SCAN+rVV10 single point of a molecule in our DFT code, with a search for lower electronic states, 2 runs (4 atoms): 13 to 16 s each on 8 vCPUs (AMD EPYC).", "r²SCAN+rVV10 search for saddles and their ends in our DFT code, with the learned potential PET-MAD choosing the steps (148 atoms): 1,641 s on 16 vCPUs (AMD EPYC).", "rev-vdW-DF2 single point of a molecule in our DFT code, with a search for lower electronic states (4 atoms): 13 s on 8 vCPUs (AMD EPYC).", "RPBE single point of a molecule in our DFT code, with a search for lower electronic states (4 atoms): 8 s on 8 vCPUs (AMD EPYC).", "HSE06-D3(BJ) single point of a molecule in our DFT code, with a search for lower electronic states (4 atoms): 15 s on 8 vCPUs (AMD EPYC).", "rev-vdW-DF2 single point in our DFT code, with a search for lower electronic states (144 atoms): 121 s on 16 vCPUs (AMD EPYC).", "RPBE single point in our DFT code, with a search for lower electronic states (144 atoms): 123 s on 16 vCPUs (AMD EPYC).", "HSE06-D3(BJ) single point in our DFT code, with a search for lower electronic states (144 atoms): 33 s on one H200.", "r²SCAN+rVV10 single point in our DFT code, with a search for lower electronic states (144 atoms): 666 s on 60 vCPUs (Intel Xeon).", "rev-vdW-DF2 single points on 3 structures in our DFT code, with a search for lower electronic states (148 atoms): 892 s on 16 vCPUs (Intel Xeon 6975P-C).", "RPBE single points on 3 structures in our DFT code, with a search for lower electronic states (148 atoms): 836 s on 16 vCPUs (AMD EPYC 9755).", "HSE06-D3(BJ) single points on 3 structures in our DFT code, with a search for lower electronic states (148 atoms): 109 s on one H100.", "r²SCAN+rVV10 single points on 3 structures in our DFT code, with a search for lower electronic states (148 atoms): 4,712 s on 60 vCPUs (Intel Xeon).", "r²SCAN+rVV10 force constants by finite differences in our DFT code, 4 runs (144 to 148 atoms): 751 to 4,045 s each on 16 vCPUs (AMD EPYC, Intel Xeon).", "r²SCAN+rVV10 force constants by finite differences in our DFT code (4 atoms): 52 s on 8 vCPUs (AMD EPYC)."]}